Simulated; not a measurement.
{"formula": "C3H12CuN2O9S", "space_group": "P-1", "property": "magnetic ground state among collinear orders", "method": {"name": "r²SCAN+rVV10", "program": "dft", "known_error": "On insulators without a U in our tests, it told rightly whether a magnet has a net moment or is an antiferromagnet in 124 of 135, missed measured ordered moments by 0.4 μB on average, and gave an order to 9 of 22 that really have none. Its competing phases and elements may have used one too. Put on one zero, their energies agreed within 0.13 meV per atom in nine of ten, but about one magnetic run in fifty ended in another state."}, "notes": ["The moments are spins alone, and a site's is that within a sphere whose radius is about 0.4 of its atom's shortest bond.", "A label such as Cu1 counts that element's sites, in the structure's order.", "r²SCAN binds monovalent Cu in oxides too weakly against divalent Cu and the metal, by about 0.1 eV for each Cu atom in our test against measurement. So it makes Cu₂O unstable against CuO and Cu, though the real one is stable.", "Without a U, the gap in r²SCAN+rVV10 of a compound with moments on an open d shell can be several times too narrow."], "caution": "Some of these results are doubtful; see the notes after them.", "structure": {"cell": {"a": 6.73, "b": 7.064, "c": 12.169, "alpha": 79.24, "beta": 77.63, "gamma": 63.52}, "sites": [["N", "2i", 0.1721, 0.3818, 0.1292], ["N", "2i", 0.4352, 0.267, 0.8543], ["H", "2i", 0.1067, 0.328, 0.0806], ["H", "2i", 0.1254, 0.7076, 0.6458], ["H", "2i", 0.1402, 0.594, 0.5426], ["H", "2i", 0.1009, 0.7439, 0.2441], ["H", "2i", 0.2627, 0.2457, 0.5583], ["H", "2i", 0.2557, 0.2843, 0.193], ["H", "2i", 0.3504, 0.301, 0.4339], ["H", "2i", 0.3377, 0.9868, 0.3638], ["H", "2i", 0.3566, 0.5129, 0.2361], ["H", "2i", 0.3572, 0.4087, 0.8089], ["H", "2i", 0.3614, 0.1645, 0.8786], ["H", "2i", 0.4157, 0.7757, 0.442], ["Cu", "1a", 0, 0, 0], ["Cu", "1b", 0, 0, 0.5], ["C", "2i", 0.1588, 0.5761, 0.1062], ["C", "2i", 0.2466, 0.6483, 0.186], ["C", "2i", 0.3578, 0.7908, 0.1286], ["O", "2i", 0.0441, 0.7218, 0.5829], ["O", "2i", 0.0716, 0.6963, 0.0226], ["O", "2i", 0.1837, 0.0526, 0.6373], ["O", "2i", 0.2418, 0.9867, 0.8337], ["O", "2i", 0.2551, 0.9606, 0.07], ["O", "2i", 0.2659, 0.703, 0.738], ["O", "2i", 0.2892, 0.8741, 0.4013], ["O", "2i", 0.3219, 0.3436, 0.5103], ["O", "2i", 0.4444, 0.1683, 0.3108], ["S", "2i", 0.3087, 0.8951, 0.7257]], "relaxed_in": "r²SCAN+rVV10", "starting_structure": "a measured one from the Crystallography Open Database"}, "values": {"magnetic_order": "ferromagnetic", "kind_of_order_is_decided_in_this_method": false, "net_moment_μB_per_formula_unit": 1.0, "magnetisation_T": 0.046, "site_moments_μB": {"Cu1": 0.72, "Cu2": 0.73, "O1": 0.03, "O2": 0.05, "O5": 0.05, "O7": 0.03}}, "ground_state": {"method": "r²SCAN+rVV10", "program": "dft", "energy_above_hull_meV_per_atom": 94}, "notes_on_the_results": {"notes": ["The lowest orders that were compared lie within 1 meV per magnetic atom of each other, so in this method the crystal would order only below about 10 K, if at all, unless other pairs of spins couple more strongly.", "The magnetic order is undecided, since the lowest states are too close to rank with confidence. One of them has opposed spins and no net moment, and the values are for another.", "This is the lowest state found from 13 collinear starts. With the full k-points, and relaxed only where that promised a gain, the best other state, in which the share of pairs that are opposed is none of Cu1–Cu2 at 6.08 Å, none of Cu1–Cu1 at 6.73 Å and all at 7.06 Å, lies within 0.1 meV per Cu of it."]}}